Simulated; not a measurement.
{"material": "amorphous Ti₀.₆Al₀.₄O₁.₁N₀.₄₇ on Si", "family": "amorphous insulators on silicon, germanium and other cubic channels", "design": {"channel": "Si", "host": "Ti", "guest": "Al", "share": 0.4, "nitrogen": 0.3}, "what": "one periodic stack of amorphous Ti₀.₆Al₀.₄O₁.₁N₀.₄₇ and Si(001), with two interfaces", "formula": "Al20Ti30N28O64Si88", "method": "A stack is periodic, with two abrupt interfaces on Si(001), and has no native oxide, interlayer, hydrogen or fixed charge. The insulator has just enough extra anions to take the electrons of the faces' cut bonds. The insulator was melted and quenched between the faces by the learned potential PET-MAD, with every mass set to 25 u, under restraints that keep the channel whole, its back bonds free of anions, the anions apart and the film unpolarised. Then r²SCAN relaxed it for up to about eight steps at one k-point, with the channel's inner planes held, and lined up the two sides by the potentials at their atoms. The insulator's edges are medians over 6 cells of the glass alone, which PET-MAD quenched and r²SCAN relaxed. They are from PBE0 with 1/ε∞ of exact exchange, in one snapshot of PET-MAD's zero-point and 300 K vibrations. The channel's edges are HSE06's at r²SCAN's lattice, with the valence edge raised as spin–orbit coupling raises r²SCAN's. The code is our DFT code, but for the channel's lattice and spin–orbit shift and the glass's ε∞, which are VASP's.", "check_against_measurements": {"summary": "This method failed its check, against internal photoemission from one group on 12 channels and photoemission from seven groups on silicon. Between channels, a change in the insulator's conduction edge over the channel's valence edge was 0.68 eV off (root mean square), where 0.5 was allowed and predicting no change gives 0.70. A change of insulator was 0.69 eV off for electrons, against 0.64, and 0.87 for holes, against 0.92. Without silica, both were about twice as far off as predicting no change. Against internal photoemission, the conduction edges of insulators other than silica lay 0.5 eV too low on silicon, on average, and 0.5 eV too high on germanium. Barriers for holes were 0.7 eV too high on average, and Al₂O₃'s and HfO₂'s on silicon 0.9 to 2.3 eV too high. Nine of the alloy channels weren't compared, SiGe among them. The channel's gap, which the barrier for electrons subtracts, is unchecked, as are the density, the permittivity and the bonds.", "properties": {}}, "caveats": ["The potential feels no long-range field, and it sets where the ions near the interface end up, and so the interface's dipole. Melting eight pairs again in r²SCAN moved their mean barriers by up to 0.7 eV, and the standard errors leave that out.", "A stack has a gap if r²SCAN gives it over 0.3 eV at its one k-point. The others are averaged in, and the mean is unsound if they are the majority.", "By our own rule, a cell is partly crystallised if its cations' strongest Bragg peak is over half a perfect crystal's. Glassy ones have 0.15 to 0.4 of it, and some lie between.", "The hybrid's gaps of these glasses can miss those of real films by about 2 eV either way. Silica's is 9.9 eV against a measured 8.9 (Afanas'ev and Stesmans, 2000)."], "against_photoemission": "This very pair wasn't compared. In the check's TiO₂ on Si, the barrier for holes is 1.13 eV above one group's measured value. Nitrogen moves the valence edge, and this design may miss by another amount.", "this_stack": {"electron_barrier_ev": null, "hole_barrier_ev": null, "r2scan_gap_at_one_k_point_ev": 0.064}, "mean_of_all_stacks": {"electron_barrier_ev": null, "hole_barrier_ev": null, "percent_with_a_gap": 10.0}, "partly_crystallised": false, "strongest_bragg_peak_of_the_cations": 0.295, "mean_atom_of_the_channel_faces": {"bonds_to_insulator_anions": 2.0, "bonds_to_insulator_cations": 0.062, "bonds_along_the_face": 0.0, "share_with_under_four_bonds": 0.0}, "largest_force_left_ev_angstrom": 0.085, "quench_ps": 14.1, "structure_from_learned_potential": {"lattice_angstrom": [[10.88, 0.0, 0.0], [0.0, 10.88, 0.0], [0.0, 0.0, 30.772]], "sites_fractional": [["Si", 0.0488, 0.0198, 0.4472], ["Si", 0.23, 0.2514, 0.4376], ["Si", 0.0269, 0.5556, 0.4447], ["Si", 0.2642, 0.7297, 0.4441], ["Si", 0.5076, 0.0418, 0.443], ["Si", 0.7375, 0.2306, 0.4394], ["Si", 0.5286, 0.5189, 0.4467], ["Si", 0.7196, 0.7328, 0.4418], ["Si", 0.1138, 0.3923, 0.3992], ["Si", 0.3752, 0.1426, 0.3955], ["Si", 0.1462, 0.8751, 0.4013], ["Si", 0.3826, 0.6109, 0.3977], ["Si", 0.6379, 0.3855, 0.3988], ["Si", 0.8865, 0.1154, 0.402], ["Si", 0.6152, 0.8829, 0.4007], ["Si", 0.8729, 0.6372, 0.3979], ["Si", 0.9975, 0.2523, 0.3557], ["Si", 0.2558, 0.0046, 0.3538], ["Si", 0.0063, 0.7597, 0.3554], ["Si", 0.2491, 0.499, 0.3533], ["Si", 0.5078, 0.2614, 0.3536], ["Si", 0.751, 0.9993, 0.3559], ["Si", 0.4996, 0.7501, 0.355], ["Si", 0.7588, 0.5051, 0.3529], ["Si", 0.125, 0.125, 0.3094], ["Si", 0.375, 0.375, 0.3094], ["Si", 0.125, 0.625, 0.3094], ["Si", 0.375, 0.875, 0.3094], ["Si", 0.625, 0.125, 0.3094], ["Si", 0.875, 0.375, 0.3094], ["Si", 0.625, 0.625, 0.3094], ["Si", 0.875, 0.875, 0.3094], ["Si", 0.0, 0.0, 0.2652], ["Si", 0.25, 0.25, 0.2652], ["Si", 0.0, 0.5, 0.2652], ["Si", 0.25, 0.75, 0.2652], ["Si", 0.5, 0.0, 0.2652], ["Si", 0.75, 0.25, 0.2652], ["Si", 0.5, 0.5, 0.2652], ["Si", 0.75, 0.75, 0.2652], ["Si", 0.125, 0.375, 0.221], ["Si", 0.375, 0.125, 0.221], ["Si", 0.125, 0.875, 0.221], ["Si", 0.375, 0.625, 0.221], ["Si", 0.625, 0.375, 0.221], ["Si", 0.875, 0.125, 0.221], ["Si", 0.625, 0.875, 0.221], ["Si", 0.875, 0.625, 0.221], ["Si", 0.0, 0.25, 0.1768], ["Si", 0.25, 0.0, 0.1768], ["Si", 0.0, 0.75, 0.1768], ["Si", 0.25, 0.5, 0.1768], ["Si", 0.5, 0.25, 0.1768], ["Si", 0.75, 0.0, 0.1768], ["Si", 0.5, 0.75, 0.1768], ["Si", 0.75, 0.5, 0.1768], ["Si", 0.125, 0.125, 0.1326], ["Si", 0.375, 0.375, 0.1326], ["Si", 0.125, 0.625, 0.1326], ["Si", 0.375, 0.875, 0.1326], ["Si", 0.625, 0.125, 0.1326], ["Si", 0.875, 0.375, 0.1326], ["Si", 0.625, 0.625, 0.1326], ["Si", 0.875, 0.875, 0.1326], ["Si", 0.9947, 0.006, 0.0878], ["Si", 0.2497, 0.2497, 0.0886], ["Si", 0.0043, 0.4942, 0.0871], ["Si", 0.249, 0.7481, 0.0878], ["Si", 0.5019, 0.0031, 0.0879], ["Si", 0.7539, 0.2426, 0.086], ["Si", 0.493, 0.5052, 0.0868], ["Si", 0.7486, 0.7489, 0.0873], ["Si", 0.1238, 0.3614, 0.041], ["Si", 0.377, 0.1303, 0.0446], ["Si", 0.1226, 0.8788, 0.0476], ["Si", 0.3657, 0.6291, 0.0382], ["Si", 0.6136, 0.3643, 0.048], ["Si", 0.8797, 0.1222, 0.0354], ["Si", 0.6222, 0.8776, 0.0425], ["Si", 0.8787, 0.6204, 0.0448], ["Si", 0.0462, 0.2066, 0.9887], ["Si", 0.2516, 0.0, 0.0041], ["Si", 0.9829, 0.7728, 0.003], ["Si", 0.2516, 0.4779, 0.9954], ["Si", 0.4714, 0.2776, 0.9965], ["Si", 0.7666, 0.9719, 0.9941], ["Si", 0.4647, 0.7923, 0.9975], ["Si", 0.7392, 0.49, 0.0086], ["O", 0.8211, 0.7355, 0.564], ["Ti", 0.9794, 0.3891, 0.7122], ["Ti", 0.2948, 0.6834, 0.6539], ["Al", 0.9379, 0.1368, 0.6954], ["N", 0.7236, 0.9412, 0.6163], ["O", 0.909, 0.5015, 0.8961], ["N", 0.1626, 0.5031, 0.949], ["O", 0.2347, 0.9042, 0.7364], ["Al", 0.7799, 0.4115, 0.9137], ["Al", 0.9036, 0.276, 0.7927], ["O", 0.2426, 0.4863, 0.552], ["O", 0.7331, 0.5014, 0.5323], ["N", 0.4938, 0.9974, 0.6923], ["O", 0.7964, 0.0658, 0.7066], ["O", 0.0015, 0.741, 0.8752], ["Al", 0.779, 0.5333, 0.7879], ["N", 0.8367, 0.8722, 0.771], ["O", 0.8227, 0.0061, 0.5276], ["N", 0.2284, 0.2763, 0.8934], ["O", 0.9586, 0.5387, 0.4917], ["N", 0.4434, 0.7784, 0.6652], ["N", 0.5198, 0.2252, 0.9474], ["O", 0.4511, 0.9759, 0.5874], ["N", 0.2658, 0.6865, 0.794], ["Ti", 0.778, 0.7823, 0.6242], ["O", 0.3337, 0.0356, 0.9049], ["Ti", 0.2762, 0.5431, 0.8248], ["N", 0.757, 0.2548, 0.8892], ["O", 0.6374, 0.5878, 0.9913], ["Al", 0.6257, 0.635, 0.939], ["N", 0.618, 0.1792, 0.5505], ["N", 0.5314, 0.8477, 0.8648], ["Al", 0.5564, 0.4882, 0.8534], ["O", 0.4203, 0.3042, 0.7145], ["Ti", 0.3992, 0.9303, 0.6388], ["O", 0.2359, 0.8584, 0.635], ["Al", 0.1579, 0.767, 0.7567], ["N", 0.49, 0.3365, 0.8585], ["O", 0.3041, 0.1168, 0.6499], ["O", 0.8754, 0.8681, 0.9872], ["N", 0.0251, 0.0239, 0.8888], ["O", 0.1359, 0.6152, 0.6281], ["O", 0.7611, 0.6372, 0.7443], ["N", 0.499, 0.4228, 0.4922], ["O", 0.1345, 0.142, 0.4482], ["N", 0.5417, 0.7597, 0.7721], ["Al", 0.8636, 0.6538, 0.8784], ["Ti", 0.0928, 0.9516, 0.6229], ["O", 0.1347, 0.0739, 0.5831], ["O", 0.042, 0.9828, 0.4975], ["O", 0.7952, 0.4082, 0.9695], ["Ti", 0.6739, 0.8649, 0.9035], ["O", 0.389, 0.5548, 0.6353], ["O", 0.1011, 0.8924, 0.8019], ["O", 0.4864, 0.6596, 0.5555], ["N", 0.2609, 0.3887, 0.7956], ["Al", 0.2256, 0.199, 0.6021], ["Ti", 0.1807, 0.2671, 0.833], ["Al", 0.133, 0.4851, 0.5934], ["O", 0.6, 0.8745, 0.5249], ["O", 0.6678, 0.4433, 0.8151], ["O", 0.264, 0.7642, 0.8999], ["N", 0.5546, 0.1176, 0.8679], ["Ti", 0.9224, 0.1643, 0.8734], ["Ti", 0.2114, 0.0418, 0.7027], ["O", 0.1444, 0.6431, 0.4576], ["Ti", 0.1761, 0.1025, 0.9085], ["Ti", 0.3882, 0.8661, 0.9176], ["Al", 0.763, 0.8566, 0.5279], ["Al", 0.5032, 0.7443, 0.5067], ["Al", 0.9871, 0.0292, 0.5475], ["O", 0.8084, 0.7802, 0.481], ["N", 0.6373, 0.9855, 0.7917], ["N", 0.8917, 0.0752, 0.8227], ["Al", 0.6193, 0.265, 0.6025], ["O", 0.9744, 0.9092, 0.5878], ["O", 0.9248, 0.1854, 0.5614], ["N", 0.599, 0.1836, 0.6522], ["N", 0.1583, 0.0976, 0.9724], ["O", 0.7705, 0.3291, 0.6], ["N", 0.0085, 0.29, 0.8422], ["Al", 0.6484, 0.1461, 0.9202], ["O", 0.9669, 0.4798, 0.5792], ["O", 0.919, 0.7612, 0.6617], ["O", 0.9521, 0.5215, 0.6819], ["N", 0.2284, 0.144, 0.749], ["O", 0.4488, 0.0341, 0.491], ["N", 0.5968, 0.6532, 0.4649], ["Al", 0.2285, 0.999, 0.7909], ["Ti", 0.6396, 0.2544, 0.8388], ["Ti", 0.6741, 0.0168, 0.6655], ["O", 0.7887, 0.8752, 0.8586], ["O", 0.663, 0.6541, 0.6252], ["O", 0.3735, 0.939, 0.8084], ["Ti", 0.8717, 0.5786, 0.5395], ["O", 0.7694, 0.2744, 0.4908], ["O", 0.7858, 0.6515, 0.8282], ["Ti", 0.0908, 0.4057, 0.9083], ["O", 0.6418, 0.5089, 0.9026], ["O", 0.2058, 0.6757, 0.7029], ["N", 0.3523, 0.8972, 0.9786], ["O", 0.0096, 0.2644, 0.9394], ["Ti", 0.8476, 0.7627, 0.7244], ["O", 0.6296, 0.13, 0.449], ["O", 0.1434, 0.3864, 0.7104], ["O", 0.9298, 0.2748, 0.6641], ["O", 0.0597, 0.728, 0.9606], ["O", 0.9643, 0.2171, 0.7439], ["O", 0.0127, 0.718, 0.735], ["O", 0.3555, 0.7683, 0.4836], ["N", 0.057, 0.0353, 0.6756], ["Ti", 0.4224, 0.2213, 0.8957], ["Ti", 0.6284, 0.3683, 0.5243], ["Ti", 0.5358, 0.8315, 0.7138], ["N", 0.5214, 0.7665, 0.9447], ["Ti", 0.779, 0.048, 0.7725], ["O", 0.7563, 0.7148, 0.9181], ["Al", 0.513, 0.9915, 0.8321], ["O", 0.8972, 0.4302, 0.7691], ["O", 0.2698, 0.3117, 0.4836], ["O", 0.3665, 0.383, 0.984], ["Ti", 0.2694, 0.314, 0.7411], ["Ti", 0.4568, 0.1697, 0.6813], ["O", 0.3429, 0.251, 0.569], ["N", 0.7051, 0.0016, 0.9431], ["Ti", 0.7032, 0.8151, 0.804], ["O", 0.5483, 0.4059, 0.5817], ["Al", 0.0454, 0.6537, 0.6779], ["Al", 0.5295, 0.0268, 0.5401], ["Ti", 0.1269, 0.6749, 0.91], ["Ti", 0.3459, 0.3753, 0.53], ["Ti", 0.423, 0.7593, 0.8138], ["Al", 0.7779, 0.1582, 0.5336], ["O", 0.6954, 0.8368, 0.6924], ["O", 0.2075, 0.1042, 0.8347], ["O", 0.1514, 0.5352, 0.8666], ["O", 0.1237, 0.3256, 0.6099], ["Ti", 0.5293, 0.5769, 0.6017], ["O", 0.7439, 0.2273, 0.7886], ["Ti", 0.9303, 0.3149, 0.6032], ["Ti", 0.97, 0.925, 0.842], ["O", 0.4384, 0.5951, 0.8436]]}, "structure_after_r2scan": {"lattice_angstrom": [[10.88, 0.0, 0.0], [0.0, 10.88, 0.0], [0.0, 0.0, 30.772]], "sites_fractional": [["Si", 0.0456, 0.0208, 0.4461], ["Si", 0.2297, 0.2491, 0.4377], ["Si", 0.0254, 0.5499, 0.4432], ["Si", 0.2589, 0.7268, 0.4437], ["Si", 0.5072, 0.0363, 0.4422], ["Si", 0.7344, 0.2274, 0.4388], ["Si", 0.5242, 0.5144, 0.4456], ["Si", 0.7206, 0.7239, 0.4447], ["Si", 0.1153, 0.3898, 0.3988], ["Si", 0.3746, 0.1397, 0.3957], ["Si", 0.1434, 0.8745, 0.4016], ["Si", 0.3797, 0.6099, 0.3974], ["Si", 0.6363, 0.3831, 0.3984], ["Si", 0.8852, 0.1156, 0.4013], ["Si", 0.6195, 0.8785, 0.4027], ["Si", 0.872, 0.635, 0.398], ["Si", 0.9979, 0.2516, 0.3553], ["Si", 0.2542, 0.0031, 0.3538], ["Si", 0.0053, 0.7586, 0.3554], ["Si", 0.2484, 0.4984, 0.3528], ["Si", 0.5061, 0.259, 0.3535], ["Si", 0.7497, 0.9978, 0.356], ["Si", 0.501, 0.7491, 0.3556], ["Si", 0.7577, 0.5038, 0.3529], ["Si", 0.125, 0.125, 0.3094], ["Si", 0.375, 0.375, 0.3094], ["Si", 0.125, 0.625, 0.3094], ["Si", 0.375, 0.875, 0.3094], ["Si", 0.625, 0.125, 0.3094], ["Si", 0.875, 0.375, 0.3094], ["Si", 0.625, 0.625, 0.3094], ["Si", 0.875, 0.875, 0.3094], ["Si", 0.0, 0.0, 0.2652], ["Si", 0.25, 0.25, 0.2652], ["Si", 0.0, 0.5, 0.2652], ["Si", 0.25, 0.75, 0.2652], ["Si", 0.5, 0.0, 0.2652], ["Si", 0.75, 0.25, 0.2652], ["Si", 0.5, 0.5, 0.2652], ["Si", 0.75, 0.75, 0.2652], ["Si", 0.125, 0.375, 0.221], ["Si", 0.375, 0.125, 0.221], ["Si", 0.125, 0.875, 0.221], ["Si", 0.375, 0.625, 0.221], ["Si", 0.625, 0.375, 0.221], ["Si", 0.875, 0.125, 0.221], ["Si", 0.625, 0.875, 0.221], ["Si", 0.875, 0.625, 0.221], ["Si", 0.0, 0.25, 0.1768], ["Si", 0.25, 0.0, 0.1768], ["Si", 0.0, 0.75, 0.1768], ["Si", 0.25, 0.5, 0.1768], ["Si", 0.5, 0.25, 0.1768], ["Si", 0.75, 0.0, 0.1768], ["Si", 0.5, 0.75, 0.1768], ["Si", 0.75, 0.5, 0.1768], ["Si", 0.125, 0.125, 0.1326], ["Si", 0.375, 0.375, 0.1326], ["Si", 0.125, 0.625, 0.1326], ["Si", 0.375, 0.875, 0.1326], ["Si", 0.625, 0.125, 0.1326], ["Si", 0.875, 0.375, 0.1326], ["Si", 0.625, 0.625, 0.1326], ["Si", 0.875, 0.875, 0.1326], ["Si", 0.9945, 0.0052, 0.0879], ["Si", 0.2501, 0.2491, 0.0889], ["Si", 0.0038, 0.4941, 0.0872], ["Si", 0.2492, 0.7473, 0.088], ["Si", 0.5025, 0.0028, 0.0881], ["Si", 0.7533, 0.2428, 0.0863], ["Si", 0.4928, 0.5045, 0.0872], ["Si", 0.7494, 0.748, 0.0874], ["Si", 0.1227, 0.3601, 0.0413], ["Si", 0.3766, 0.1289, 0.0447], ["Si", 0.1212, 0.8766, 0.0479], ["Si", 0.3657, 0.6277, 0.0381], ["Si", 0.6124, 0.3631, 0.0482], ["Si", 0.8777, 0.1217, 0.0352], ["Si", 0.6218, 0.8759, 0.0427], ["Si", 0.8784, 0.6192, 0.0445], ["Si", 0.0448, 0.2049, 0.9903], ["Si", 0.2502, 0.9977, 0.0051], ["Si", 0.9819, 0.7715, 0.0033], ["Si", 0.2516, 0.4752, 0.9964], ["Si", 0.4692, 0.2764, 0.9975], ["Si", 0.7663, 0.9686, 0.9945], ["Si", 0.4649, 0.7901, 0.9982], ["Si", 0.7374, 0.4895, 0.0094], ["O", 0.8117, 0.7273, 0.5691], ["Ti", 0.9688, 0.3814, 0.7112], ["Ti", 0.283, 0.6794, 0.6532], ["Al", 0.9265, 0.1304, 0.6942], ["N", 0.7094, 0.929, 0.6165], ["O", 0.9053, 0.4976, 0.8965], ["N", 0.1628, 0.5023, 0.9492], ["O", 0.2223, 0.9001, 0.7368], ["Al", 0.7764, 0.4079, 0.9146], ["Al", 0.8964, 0.2741, 0.7918], ["O", 0.2368, 0.4816, 0.5524], ["O", 0.7262, 0.4996, 0.5307], ["N", 0.486, 0.9912, 0.6934], ["O", 0.786, 0.0582, 0.7059], ["O", 0.9968, 0.7379, 0.8754], ["Al", 0.7717, 0.5288, 0.7882], ["N", 0.8265, 0.8679, 0.7716], ["O", 0.8156, 0.997, 0.5275], ["N", 0.2219, 0.2716, 0.8938], ["O", 0.9543, 0.5261, 0.4896], ["N", 0.4301, 0.7724, 0.6673], ["N", 0.5162, 0.2216, 0.9481], ["O", 0.4415, 0.9691, 0.587], ["N", 0.2594, 0.6804, 0.7939], ["Ti", 0.7605, 0.769, 0.6272], ["O", 0.3279, 0.03, 0.9055], ["Ti", 0.27, 0.538, 0.825], ["N", 0.7507, 0.2516, 0.8897], ["O", 0.6355, 0.5873, 0.9919], ["Al", 0.6227, 0.6314, 0.9396], ["N", 0.611, 0.1698, 0.5497], ["N", 0.5288, 0.8427, 0.8638], ["Al", 0.5512, 0.4845, 0.8543], ["O", 0.4109, 0.2983, 0.7149], ["Ti", 0.3899, 0.9267, 0.6389], ["O", 0.2274, 0.8522, 0.6335], ["Al", 0.1488, 0.7611, 0.7571], ["N", 0.4854, 0.3328, 0.8596], ["O", 0.2948, 0.1122, 0.6508], ["O", 0.8746, 0.8654, 0.986], ["N", 0.0199, 0.0214, 0.8895], ["O", 0.124, 0.6099, 0.6277], ["O", 0.7516, 0.63, 0.744], ["N", 0.4956, 0.4179, 0.4913], ["O", 0.1326, 0.1417, 0.4491], ["N", 0.5353, 0.7549, 0.7737], ["Al", 0.8598, 0.6493, 0.8786], ["Ti", 0.0859, 0.9473, 0.6213], ["O", 0.1268, 0.0719, 0.5825], ["O", 0.0347, 0.9816, 0.4963], ["O", 0.7924, 0.4067, 0.9701], ["Ti", 0.6687, 0.8599, 0.9049], ["O", 0.3771, 0.5511, 0.6334], ["O", 0.0941, 0.8867, 0.8031], ["O", 0.48, 0.651, 0.5542], ["N", 0.2544, 0.3815, 0.7964], ["Al", 0.2157, 0.1966, 0.6025], ["Ti", 0.1731, 0.2609, 0.8338], ["Al", 0.1213, 0.4814, 0.592], ["O", 0.5951, 0.8655, 0.5256], ["O", 0.6606, 0.4386, 0.8154], ["O", 0.2632, 0.7581, 0.8996], ["N", 0.5484, 0.1137, 0.8688], ["Ti", 0.9152, 0.1579, 0.8726], ["Ti", 0.1997, 0.0371, 0.7031], ["O", 0.14, 0.6397, 0.4576], ["Ti", 0.1722, 0.0986, 0.91], ["Ti", 0.3845, 0.8627, 0.9188], ["Al", 0.757, 0.847, 0.5323], ["Al", 0.4967, 0.7386, 0.5057], ["Al", 0.9806, 0.0272, 0.5465], ["O", 0.8058, 0.7497, 0.4889], ["N", 0.63, 0.9853, 0.7921], ["N", 0.8822, 0.0653, 0.8241], ["Al", 0.6093, 0.2566, 0.601], ["O", 0.9692, 0.9054, 0.5861], ["O", 0.9147, 0.1813, 0.5609], ["N", 0.5863, 0.1733, 0.6506], ["N", 0.1565, 0.0957, 0.9733], ["O", 0.7582, 0.3261, 0.5998], ["N", 0.0008, 0.2825, 0.8408], ["Al", 0.6447, 0.1424, 0.9213], ["O", 0.957, 0.4761, 0.5768], ["O", 0.9055, 0.752, 0.6628], ["O", 0.9429, 0.5136, 0.6811], ["N", 0.2191, 0.1401, 0.7496], ["O", 0.4461, 0.025, 0.4899], ["N", 0.5913, 0.6487, 0.4642], ["Al", 0.2212, 0.9937, 0.7914], ["Ti", 0.6341, 0.2504, 0.8398], ["Ti", 0.6632, 0.0083, 0.6651], ["O", 0.7835, 0.8693, 0.8591], ["O", 0.6451, 0.6423, 0.6274], ["O", 0.3671, 0.9345, 0.8083], ["Ti", 0.8623, 0.5815, 0.5347], ["O", 0.7645, 0.2694, 0.4907], ["O", 0.7828, 0.6459, 0.8282], ["Ti", 0.087, 0.4031, 0.9104], ["O", 0.6376, 0.5055, 0.9031], ["O", 0.1938, 0.6711, 0.7025], ["N", 0.3506, 0.8939, 0.9792], ["O", 0.0084, 0.2633, 0.9407], ["Ti", 0.8382, 0.7563, 0.7253], ["O", 0.6277, 0.126, 0.4491], ["O", 0.1334, 0.3777, 0.7106], ["O", 0.9192, 0.268, 0.663], ["O", 0.0609, 0.7287, 0.9607], ["O", 0.9516, 0.2087, 0.7432], ["O", 0.0028, 0.7122, 0.7359], ["O", 0.3484, 0.763, 0.484], ["N", 0.0477, 0.0301, 0.6744], ["Ti", 0.4181, 0.2183, 0.897], ["Ti", 0.6231, 0.3635, 0.5228], ["Ti", 0.5249, 0.8242, 0.7143], ["N", 0.5206, 0.7655, 0.9448], ["Ti", 0.7725, 0.0444, 0.7727], ["O", 0.753, 0.7103, 0.9183], ["Al", 0.5057, 0.9883, 0.8327], ["O", 0.8885, 0.4256, 0.7682], ["O", 0.2688, 0.3089, 0.4841], ["O", 0.3661, 0.3816, 0.9831], ["Ti", 0.2603, 0.3089, 0.7415], ["Ti", 0.4485, 0.163, 0.6821], ["O", 0.3349, 0.2459, 0.57], ["N", 0.7031, 0.9972, 0.943], ["Ti", 0.6948, 0.8144, 0.8059], ["O", 0.5355, 0.3963, 0.5795], ["Al", 0.035, 0.6468, 0.6779], ["Al", 0.5228, 0.0178, 0.5398], ["Ti", 0.1255, 0.6703, 0.9108], ["Ti", 0.3421, 0.3711, 0.5313], ["Ti", 0.4167, 0.7555, 0.8151], ["Al", 0.77, 0.1499, 0.5324], ["O", 0.6839, 0.8287, 0.6925], ["O", 0.2043, 0.0993, 0.835], ["O", 0.1471, 0.5302, 0.8671], ["O", 0.1127, 0.3224, 0.6096], ["Ti", 0.5171, 0.5665, 0.6004], ["O", 0.7383, 0.2222, 0.7899], ["Ti", 0.9188, 0.3144, 0.6018], ["Ti", 0.9658, 0.9154, 0.8445], ["O", 0.4312, 0.5891, 0.8438]]}, "definitions": "The barrier for holes is the channel's valence edge less the insulator's, and that for electrons is the insulator's conduction edge less the channel's. By our own rule, the glass's valence edge passes over one filled level for every 20 anions, which in oxides usually puts it 0.2 to 0.7 eV under the highest, and with nitrogen can put it further. Its conduction edge passes over up to as many empty levels that are spread over fewer than ten atoms.", "notes_on_the_results": {"why_null": "Most of this design's stacks have no gap, so charge can cross their interfaces and pin the line-up. The mean barriers are left null, as are those of each stack with no gap."}, "run_times": ["r²SCAN and HSE06 on the channel's crystal in our DFT code (8 atoms): 26 s on 16 vCPUs (Intel Xeon).", "melt, quench and vibrations of the glass with PET-MAD, 6 runs (115 atoms): 2,040 to 2,178 s each on 4 vCPUs (AMD EPYC).", "r²SCAN relaxation of the glass in our DFT code, 6 runs (115 atoms): 214 to 501 s each on 16 vCPUs (AMD EPYC, Intel Xeon).", "levels of the glass in our DFT code, once with HSE06 and twice with dielectric-dependent PBE0, 6 runs (115 atoms): 278 to 1,029 s each on 16 vCPUs (AMD EPYC, Intel Xeon).", "melt and quench of the insulator on the channel with PET-MAD, 10 runs (230 atoms): 605 to 1,536 s each on 16 vCPUs (AMD EPYC, Intel Xeon).", "r²SCAN relaxation of the stack in our DFT code, 10 runs (230 atoms): 121 to 441 s each on 16 vCPUs (AMD EPYC, Intel Xeon)."]}